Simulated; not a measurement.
{"title": "P in place of N, by its depth in H-covered AlN(0001)", "sort": "surface segregation", "process": "epitaxy on AlN from the vapour, or its doping, pretreatment or contamination", "equation": "P (deep) + N (shallow) → P (shallow) + N (deep)", "surface": "H-covered AlN(0001): the face that ends in Al. Three top atoms in four bear H.", "series": [{"series": "surface segregation, as the crystal changes (dopant: P; its sublattice: anion sites; face: (0001); cover: H; with one top atom in four uncovered)", "what_changes": "the crystal", "here": "AlN"}, {"series": "surface segregation, as the dopant changes (its sublattice: anion sites; crystal: AlN; face: (0001); cover: H; with one top atom in four uncovered)", "what_changes": "the dopant", "here": "P"}, {"series": "surface segregation, as the face changes (dopant: P; its sublattice: anion sites; crystal: AlN; cover: H)", "what_changes": "the face", "here": "(0001), with one top atom in four uncovered"}], "method": {"slab": "The slab has 10 atomic layers, and was built at the bulk's r²SCAN+rVV10 lattice constants. Its lowest two layers are held, as is the underside's ending of H on three dangling bonds in four and BF₃ on the fourth. The top's reconstruction and cover were chosen, and weren't tested against others. The dopant was relaxed from the lattice's sites. No other form, such as an interstitial, was searched for. For this record DFT relaxed all but the 45 held atoms of the slab's 150 (Al₆₀B₃PN₅₉H₁₈F₉), in a periodic cell of 10.75 by 10.75 Å at 120° (1.00 nm²) that is 27.5 Å high. Any DFT that went into making the slab beforehand, as for its lattice constants, was done in our DFT code, another plane-wave PAW code.", "dft": "Plane-wave PAW DFT in VASP 6.6.1, with a cutoff of 500 eV, a 2×2 mesh of k-points shifted from Γ by 0.5 and 0.5 of a step, Gaussian smearing of 0.02 eV and a dipole correction. The PAW datasets are VASP's Al, B_GW, F_GW_new, H_GW, N_GW_new and P_h, whose projectors are applied in real space on slabs. Structures were converged on r²SCAN+rVV10's own forces, to 0.03 eV/Å unless a doubt says otherwise, by our optimiser, in which a learned potential only chooses the next point. Each energy is then a single point from a fresh start, with its total moment held at a whole number. Where a closed shell on a slab had orbitals that polarise easily, or a narrow gap, a start with opposed moments was tried too, and a triplet if that won, if the gap was narrow or, in r²SCAN+rVV10, if one atom had filled and empty levels close together. A molecule with a small gap was tried at other total moments. Other methods began from r²SCAN+rVV10's moments, and on a slab kept an open shell's total. The lowest state is given, and that search can miss a lower one. The values in HSE06-D3(BJ), rev-vdW-DF2 and RPBE are such single points on r²SCAN+rVV10's structures, and not those methods' own minima or saddles. RPBE has no dispersion term, so can put a state that dispersion binds, as it does a large adsorbed molecule, far too high. Short launches in RPBE start each run, seed its spins, and print the charges of r²SCAN+rVV10's orbitals, which they then hold still. Their energies and forces, of which VASP can warn, aren't used.", "search": "Each slab was relaxed by DFT from the built lattice, with no search for rebuilt forms, so a lower form may exist."}, "known_errors": ["This sort of step missed our check against measurements. Against 6 measured segregation enthalpies on Si(001) and Ge(001), r²SCAN+rVV10 was off by 0.29 eV on average (53% of their mean size), and too low in 4. On the same structures the error was 0.30 eV (53%) in HSE06-D3(BJ), 0.26 eV (47%) in rev-vdW-DF2, 0.28 eV (51%) in RPBE. Of 9 differences over 0.3 eV between those cases, r²SCAN+rVV10 had the right sign in 8, and was off by 0.39 eV (72%) on average. The references are all one laboratory's, from growth that may not have reached equilibrium, and no compound was checked. These checks, and any counts of repeated searches, are from calculations in our DFT code, another code. On our DFT code's structures for 81 cases, VASP's barriers and energies differed from that code's by a mean 0.016 eV in r²SCAN+rVV10 (1.4% of their mean size), by 0.009 eV or less in HSE06-D3(BJ) and RPBE (under 1%), and by 0.031 eV in rev-vdW-DF2 (3%). In the 38 quickest of 64 cases that were repeated whole, r²SCAN+rVV10's values differed by a median 0.013 eV (1%). But three of those searches ended with another path or site, and had values up to fourfold, or 1.5 eV, apart.", "In our DFT code, a finer k-mesh moved barriers and reaction energies by under 0.01 eV on average (under 1%), and by 0.17 eV at most.", "Segregation energies can depend more on the k-mesh than that average, where the dopant gives a carrier. A dopant can also give its carrier to the surface's own states, and its energy then needn't have levelled off by the deep reference's layer. Those tests were in our DFT code.", "Energies are electronic ones, extrapolated to no smearing, with no zero-point, thermal or entropy terms and no spin–orbit coupling. They hold for this slab and coverage, and the slab's size wasn't varied for this case."], "doubts": ["Some of these results are doubtful; see the notes after them."], "values": [{"quantity": "segregation energy to the second atomic layer", "definition": "The neutral slab's energy with the P atom there, less that with it in the sixth atomic layer, so it's negative where the shallower site is favoured. There is one P atom to 100 Å² of the face, so neither state is the dilute bulk's. Where a layer has several such sites, the lowest counts.", "eV": {"r²SCAN+rVV10": -2.21, "HSE06-D3(BJ)": -1.99, "rev-vdW-DF2": -1.99, "RPBE": -1.95}, "agreement": "The slab's 3 methods with dispersion agree on the sign, and span 0.22 eV, or 10% of r²SCAN+rVV10's value. RPBE, without dispersion, has the same sign as r²SCAN+rVV10."}, {"quantity": "segregation energy to the fourth atomic layer", "definition": "As for the value before, at this site.", "eV": {"r²SCAN+rVV10": -0.53, "HSE06-D3(BJ)": -0.49, "rev-vdW-DF2": -0.5, "RPBE": -0.54}, "agreement": "The slab's 3 methods with dispersion agree on the sign, and span 0.04 eV, or 8% of r²SCAN+rVV10's value. RPBE, without dispersion, has the same sign as r²SCAN+rVV10."}], "notes": ["HSE06-D3(BJ)'s exact exchange is on VASP's coarser grid (PRECFOCK = Fast). "], "states": {"about": "All of these are r²SCAN+rVV10's, unless a key names another method. An atom's number is its place in the cell, and a bonded neighbour is any atom within about 1.3 times the sum of the covalent radii, which at a saddle can be a mere contact. A slab's gap and edges are those of the whole thin slab at its k-points, surface states and underside included, so they aren't the material's own. Those points omit Γ, so they can overstate even the slab's gap, and serve only to compare states. The dipole is the whole cell's, and is positive where its positive end is on top. Bader's charges are from VASP's smooth valence density, in basins that critic2 found, and in tests lay up to 0.23 e from those of our DFT code (about 6% of Si's, and 10% of H's). ", "each": [{"state": "P in the second atomic layer", "formula": "Al₆₀B₃PN₅₉H₁₈F₉", "forms_relaxed_by_dft": 2, "bonded_neighbours_Å": {"P16": "Al1 2.21, Al6 2.27, Al4 2.27, Al28 2.70"}, "bader_charges_e": {"P16": -2.15}, "gap_eV": {"r²SCAN+rVV10": 3.97, "HSE06-D3(BJ)": 4.72}, "band_edges_from_the_vacuum_eV": {"r²SCAN+rVV10": {"highest_filled": -7.62, "lowest_empty": -3.65}, "HSE06-D3(BJ)": {"highest_filled": -8.11, "lowest_empty": -3.39}}, "dipole_e_Å": -0.1, "positions_Å": "Al1 3.43 -0.27 18.53; Al4 6.79 1.63 18.77; Al6 3.39 3.59 18.77; P16 4.53 1.63 18.82; Al28 4.49 1.57 16.12"}, {"state": "P in the fourth atomic layer", "formula": "Al₆₀B₃PN₅₉H₁₈F₉", "forms_relaxed_by_dft": 2, "bonded_neighbours_Å": {"P37": "Al25 2.22, Al28 2.22, Al35 2.22, Al49 2.23, Al1 2.56"}, "bader_charges_e": {"P37": -2.33}, "gap_eV": {"r²SCAN+rVV10": 3.69, "HSE06-D3(BJ)": 4.46}, "band_edges_from_the_vacuum_eV": {"r²SCAN+rVV10": {"highest_filled": -8.03, "lowest_empty": -4.34}, "HSE06-D3(BJ)": {"highest_filled": -8.53, "lowest_empty": -4.06}}, "dipole_e_Å": -0.51, "positions_Å": "Al1 3.58 0.00 18.11; Al25 1.48 0.00 16.26; Al28 4.63 1.82 16.25; Al35 4.63 -1.82 16.26; P37 3.58 0.00 15.56; Al49 3.58 0.00 13.32"}, {"state": "P in the sixth atomic layer", "formula": "Al₆₀B₃PN₅₉H₁₈F₉", "forms_relaxed_by_dft": 2, "bonded_neighbours_Å": {"P64": "Al76 2.18, Al54 2.18, Al49 2.18, Al52 2.18"}, "bader_charges_e": {"P64": -2.27}, "gap_eV": {"r²SCAN+rVV10": 3.97, "HSE06-D3(BJ)": 4.76}, "band_edges_from_the_vacuum_eV": {"r²SCAN+rVV10": {"highest_filled": -8.15, "lowest_empty": -4.18}, "HSE06-D3(BJ)": {"highest_filled": -8.65, "lowest_empty": -3.89}}, "dipole_e_Å": -0.47, "positions_Å": "Al49 3.44 -0.25 13.77; Al52 6.55 1.55 13.72; Al54 3.44 3.35 13.73; P64 4.47 1.54 13.06; Al76 4.48 1.55 10.88"}]}, "notes_on_the_results": {"doubts": ["As DFT relaxed the state “P in the second atomic layer”, Al5–H143 and Al10–H149 formed.", "The slab is bonded otherwise in the state “P in the second atomic layer” than in “P in the sixth atomic layer” (Al5–H143 and Al10–H149 formed), so the energy between them includes that rebuilding."]}, "run_times": ["r²SCAN+rVV10 relaxation in VASP, with the learned potential PET-MAD choosing the steps, 6 runs (150 atoms): 804 to 1,663 s each on 32 vCPUs (AMD EPYC, Intel Xeon).", "r²SCAN+rVV10 single point in VASP, after a rough start in RPBE, 6 runs (150 atoms): 380 to 937 s each on 32 vCPUs (AMD EPYC, Intel Xeon).", "rev-vdW-DF2 single point in VASP, after a rough start in RPBE, 3 runs (150 atoms): 328 to 565 s each on 16 vCPUs (AMD EPYC, Intel Xeon).", "RPBE single point in VASP, after a rough start in RPBE, 3 runs (150 atoms): 295 to 386 s each on 16 vCPUs (AMD EPYC, Intel Xeon).", "HSE06-D3(BJ) single point in VASP, after a rough start in RPBE, 3 runs (150 atoms): 2,471 to 4,096 s each on 32 vCPUs (AMD EPYC, Intel Xeon)."]}